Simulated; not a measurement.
{"formula": "CoFeTa4O12", "space_group": "Cmmm", "property": "effective masses", "method": {"name": "r²SCAN+U without spin–orbit coupling or phonons, as the bare bands' conductivity masses, averaged over each edge's carriers at 300 K", "program": "The DFT code and BoltzTraP2 26.3.1"}, "notes": ["A carrier's mass is the harmonic mean over directions.", "The distance to the next band is the least at one k-point, among the states within 0.1 eV of the edge.", "The masses are averaged over magnetic domains.", "The moments are held in their order, which a real crystal may have lost at 300 K. Another order, even of nearly the same energy, can halve or double a heavy mass.", "Values are capped at 50 mₑ. A heavier mass is only rough, and the interpolation's noise can make it far too light.", "The calculated cell is nearly 6 copies of a smaller one. That folds the bands, so the next band can be the same one, brought from another wavevector.", "These masses can depend strongly on the U, and with the same U two codes differed by a quarter in one of our tests. Real carriers in such a crystal may hop as small polarons, which are left out.", "The remaining notes are on the crystal's structure and ground state.", "In our tests on oxides, the gap in r²SCAN with a U missed measured ones by 0.5 eV on average, and was about as often too wide as too narrow.", "r²SCAN+U can choose the wrong magnetic order, or give one to a crystal that really has none."], "caution": "Some of these results are doubtful; see the notes after them.", "structure": {"cell": {"a": 6.718, "b": 6.745, "c": 9.182}, "sites": [["Co", "2a", 0, 0, 0], ["Fe", "2c", 0.5, 0, 0.5], ["Ta", "4k", 0, 0, 0.3302], ["Ta", "4l", 0, 0.5, 0.1685], ["O", "4h", 0.1889, 0, 0.5], ["O", "4i", 0, 0.3119, 0], ["O", "8n", 0, 0.2932, 0.32], ["O", "8o", 0.2046, 0, 0.1769]], "relaxed_in": "r²SCAN+U (U = 2.3 eV on Co and 2.5 eV on Fe)", "starting_structure": "a calculated one from the Materials Project"}, "values": {"electron_mass_mₑ": 2.0, "electron_masses_by_direction_mₑ": {"along c": 1.1, "along b": 2.5, "along a": 6.9}, "electron_density_of_states_mass_mₑ": 3.1, "effective_density_of_conduction_states_at_300_K_per_cm3": 1.4e+20, "distance_to_the_next_conduction_band_of_its_spin_eV": 0.03, "hole_mass_mₑ": 20, "hole_masses_by_direction_mₑ": {"along c": 7.0, "along b": "over 50", "along a": "over 50"}, "hole_density_of_states_mass_mₑ": 17, "effective_density_of_valence_states_at_300_K_per_cm3": 1.8e+21, "distance_to_the_next_valence_band_of_its_spin_eV": 0.9}, "ground_state": {"method": "r²SCAN+U", "program": "dft", "energy_above_hull_meV_per_atom": 0, "magnetic_order": "antiferromagnetic"}, "notes_on_the_results": {"notes": ["Holes: 6.97 mₑ along c, 160 along b and 9800 along a, with a harmonic mean of 20.0. Their density-of-states mass, with all bands and valleys, is 17.1 mₑ. At the edge's own wavevector, the next band of its spin lies 1.07 eV lower. Among the states within 0.1 eV of the edge, that vertical distance falls to about 0.90 eV."], "on_the_method": {"known_error": "We have no test on magnets or on bands as narrow as its holes', whose masses depend strongly on the functional and the U, and whose real carriers often hop as small polarons."}}, "run_times": {"this_property": ["r²SCAN+U single point with band energies, 6 runs (36 atoms, 96 k-points, spin-polarised): from 56 s (bands at 1 k-point) to 5.6 min (bands at 260 k-points) on 16 vCPUs (AMD EPYC), summing to 23 min.", "BoltzTraP2, band interpolation and Boltzmann transport (36 atoms, 12 bands, 554 irreducible k-points): 6 s on 4 vCPUs (Intel Xeon).", "Together these used 6.1 vCPU-hours."]}}